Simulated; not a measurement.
{"formula": "RbMgInO3", "space_group": "Cmcm", "property": "electric field gradients and quadrupole couplings", "method": {"name": "r²SCAN", "program": "dft", "known_error": "In our tests on 74 crystals, 83 quadrupole couplings of various elements lay typically 10% from the measured ones, and within 25% four times in five, though small ones can be far off."}, "notes": ["The gradients are for atoms at rest. Vzz is the tensor's principal value of largest size. A coupling is the size of eQVzz/h, for the isotope's tabulated quadrupole moment Q (Stone, IAEA, INDC(NDS)-0833, 2021). A site's number counts its element's sites in the structure's order.", "Spin–orbit coupling is left out, which can move the gradients at and beside In. In our tests it moved some heavy elements' by next to nothing, and Bi's in Bi₂Se₃ by over half.", "The remaining notes are on the crystal's structure and ground state.", "The gap in r²SCAN is typically 20 to 30% too narrow, by our tests."], "structure": {"cell": {"a": 5.689, "b": 10.885, "c": 5.698}, "sites": [["Rb", "4c", 0, 0.247, 0.25], ["Mg", "4c", 0, 0.9349, 0.25], ["In", "4c", 0, 0.5701, 0.25], ["O", "4c", 0, 0.7562, 0.25], ["O", "8e", 0.2446, 0, 0]], "relaxed_in": "r²SCAN", "starting_structure": "a calculated one from the Alexandria database"}, "values": {"sites": {"Rb": {"Vzz_1e21_V_per_m2": 11.8, "asymmetry": 0.0, "isotope": "87Rb", "quadrupole_coupling_size_MHz": 38.1, "highest_NQR_line_MHz": 19.1}, "Mg": {"Vzz_1e21_V_per_m2": -0.27, "asymmetry": 0.54, "isotope": "25Mg", "quadrupole_coupling_size_MHz": 1.29, "highest_NQR_line_MHz": 0.37}, "In": {"Vzz_1e21_V_per_m2": -5.19, "asymmetry": 0.03, "Vzz_axis": "along b (towards a neighbouring O)", "isotope": "115In", "quadrupole_coupling_size_MHz": 96.8, "highest_NQR_line_MHz": 16.1}, "O1": {"Vzz_1e21_V_per_m2": 8.75, "asymmetry": 0.0, "isotope": "17O", "quadrupole_coupling_size_MHz": 5.42, "highest_NQR_line_MHz": 1.63}, "O2": {"Vzz_1e21_V_per_m2": -3.7, "asymmetry": 0.41, "isotope": "17O", "quadrupole_coupling_size_MHz": 2.29, "highest_NQR_line_MHz": 0.667}}}, "ground_state": {"method": "r²SCAN", "program": "dft", "energy_above_hull_meV_per_atom": 69, "magnetic_order": "none"}, "notes_on_the_results": {"notes": ["By Löwdin's projections, In's p orbital along the axis of Vzz holds 0.45 electrons, and the two across it 0.44 each on average. These counts move charge from anions to cations, so they compare only between sites with like neighbours, and to about 0.03 electron. In our tests an imbalance of under 0.2 electron followed the gradient poorly."]}, "run_times": {"this_property": ["r²SCAN single point with electric field gradients (12 atoms, 240 k-points): 21 s on 4 vCPUs (Intel Xeon).", "r²SCAN single point (12 atoms, 240 k-points): 32 s on 4 vCPUs (Intel Xeon).", "Together these used 3.5 vCPU-minutes."]}}